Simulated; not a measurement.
{"formula": "Ca2LaScS4", "space_group": "P2/m", "property": "Bader charges", "method": {"name": "r²SCAN, with Bader's analysis of the density", "program": "our DFT code", "known_error": "In our tests on over 100 crystals, our DFT code's and VASP's mean charges of an element differed by 0.01 e in the median, and by about 0.3 e at most, in perchlorates, where our DFT code's match a calculation with all the electrons."}, "notes": ["A Bader charge is not an oxidation state: in a salt it's usually smaller, and in an alloy it also counts how the atoms share the space.", "Our own script averages the atoms' charges, and gives any maximum of the density on a bond between two like atoms of a non-metal or metalloid to those atoms.", "Electrons between the atoms, as in an electride, count as an atom's unless the density has a maximum there."], "structure": {"cell": {"a": 6.865, "b": 3.956, "c": 6.946, "beta": 109.07}, "sites": [["Ca", "1a", 0, 0, 0], ["Ca", "1e", 0.5, 0.5, 0], ["La", "1f", 0, 0.5, 0.5], ["Sc", "1g", 0.5, 0, 0.5], ["S", "2m", 0.2676, 0, 0.7525], ["S", "2n", 0.2688, 0.5, 0.2596]], "relaxed_in": "r²SCAN", "starting_structure": "a calculated one from the Alexandria database"}, "values": {"mean_charges_e": {"Ca": 1.45, "La": 1.65, "Sc": 1.68, "S": -1.56}, "mean_basin_volumes_Å3": {"Ca": 13.3, "La": 21.3, "Sc": 12.1, "S": 29.6}}, "ground_state": {"method": "r²SCAN", "program": "our DFT code", "energy_above_hull_meV_per_atom": 98, "magnetic_order": "none"}, "run_times": {"this_property": ["Our DFT code, r²SCAN single point with Bader charges (8 atoms, 490 k-points): 13 s on 16 vCPUs (Intel Xeon)."]}}